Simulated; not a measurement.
{"formula": "BaCaAu2Ga2", "space_group": "P-3m1", "property": "orbital make-up of the electronic states", "method": {"name": "r²SCAN, with Löwdin's projections of the states", "program": "our DFT code", "known_error": "In our tests on 61 crystals, our DFT code and VASP agreed within 0.05 eV on a centre and 1 point on a share nine times in ten, but another choice of orbitals often changes a share by 10 to 60% of itself, and typically moves a centre by 0.1 eV, or by 0.3 for an early metal's d and 0.7 for a metal's p."}, "notes": ["Our DFT code projects the states on free atoms' orbitals, made orthogonal by Löwdin's method, and our own script averages over energy, so counts and shares are approximate.", "A shell's centre is the mean energy of the middle 80% of its filled states, over all its element's atoms, and its marks are the means around their 10% and 90% points. Its count includes its share of the bonds, so a formally empty shell has one too.", "Energies are from the Fermi level, and states are counted down to −12 eV, or −17 for Ba 5p, Ga 4s and Ga 4p. A shell may have gaps between its marks, so its centre is a mean and needn't be a level. Weight in a distant band can pull a mark far out, and the centre too.", "Densities of states are of both spins, and are converged to about 5%, except beside narrow peaks and in dips. Those at the Fermi level are averaged over about 0.1 eV, so beside a steep edge they take in its tail.", "The rest of the states lies in shells that aren't named, such as most elements' outer s, or in no orbital, as between the atoms. Most metals' empty p shells aren't projected on, so their neighbours' counts and shares take in part of that weight.", "The empty d shells of Ba and Ca are projected on for the shares, and not for the counts.", "The d shells of Ba and Ca are wide enough to take in part of the neighbours' states, so their weight at the Fermi level can be too high.", "These states are calculated without spin–orbit coupling, which would split Au 5d and Ba 5p."], "structure": {"cell": {"a": 4.6, "c": 8.102}, "sites": [["Ba", "1a", 0, 0, 0], ["Ca", "1b", 0, 0, 0.5], ["Au", "2d", "1/3", "2/3", 0.3006], ["Ga", "2d", "1/3", "2/3", 0.6996]], "relaxed_in": "r²SCAN", "starting_structure": "a calculated one from the Alexandria database"}, "values": {"filled_shells": {"Ba 5p": {"electrons_per_atom": 6.0, "centre_eV": -13.87, "lower_mark_eV": -14.0, "upper_mark_eV": -13.7}, "Au 5d": {"electrons_per_atom": 9.7, "centre_eV": -4.71, "lower_mark_eV": -5.5, "upper_mark_eV": -3.9}, "Ga 4s": {"electrons_per_atom": 1.6, "centre_eV": -6.06, "lower_mark_eV": -7.9, "upper_mark_eV": -2.1}, "Ga 4p": {"electrons_per_atom": 2.7, "centre_eV": -2.12, "lower_mark_eV": -5.5, "upper_mark_eV": -0.2}}, "states_at_the_fermi_level_per_eV_per_atom": 0.73, "mean_states_per_eV_per_atom_in_ranges_from_the_fermi_level": {"−1.5 to 0 eV": 0.48, "−0.3 to 0 eV": 0.74, "0 to 0.3 eV": 0.55, "0 to 1.5 eV": 0.42}, "shares_at_the_fermi_level_percent": {"Ga 4p": 58, "Ba 5d": 15, "Ca 3d": 11, "Au 5d": 6, "Ga 4s": 1, "the rest": 9}, "states_at_the_fermi_level_per_eV_per_atom_of_its_element": {"Ba 5d": 0.66, "Ca 3d": 0.47, "Au 5d": 0.12, "Ga 4s": 0.032, "Ga 4p": 1.26}}, "ground_state": {"method": "r²SCAN", "program": "our DFT code", "energy_above_hull_meV_per_atom": 42, "magnetic_order": "none"}, "notes_on_the_results": {"notes": ["Within 1.5 eV of the Fermi level the density of states, per eV and atom and averaged over about 0.1 eV, is highest (0.83) at −0.05 eV. It stays above half of that from −0.93 to +0.72 eV. Within 1.5 eV of the Fermi level it is lowest (0.19) at +1.40 eV."]}, "run_times": {"this_property": ["Our DFT code, r²SCAN single point with density of states, 2 runs (6 atoms, 405 k-points, 2,312-point k-mesh for the density of states): 12 to 13 s each on 16 vCPUs (AMD EPYC).", "Of these, the runs added for the analysis of the shells (methods run: r²SCAN) used 3.5 vCPU-minutes.", "Of these, the runs added for the analysis of the Fermi level (methods run: r²SCAN) used 3.2 vCPU-minutes.", "A calculation may also rest on runs that weren't added for it."]}}